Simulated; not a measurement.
{"formula": "C20H14ClNO2", "space_group": "P-1", "property": "relaxed structure and formation energy", "method": {"name": "r²SCAN+rVV10", "program": "dft", "known_error": "On molecular and organic crystals with hydrogen in our tests, none with a Hubbard U, it put 14 formation energies 0.1 eV per atom below their measured enthalpies, and made volumes 5% too small, on average. Its competing phases and elements may have used any of our builds. Put on one zero, their energies agreed within 0.13 meV per atom in nine of ten, but about one magnetic run in fifty ended in another state."}, "notes": ["The hull is built from a list of measured and predicted phases of these elements, in the same method. Most of those were relaxed by a learned potential and then loosely by DFT, which in a few left the potential's cell as it was.", "The formation energy leaves out zero-point energy, which matters with so much hydrogen.", "The cohesive energy is relative to free atoms, and not to free molecules.", "An organic compound can lie far above the hull and still keep, since its bonds change only over high barriers.", "The groups are judged by their atoms' distances, and leave out bonds to metals.", "A label such as C1 counts that element's sites, in the structure's order.", "The formation energy is relative to graphite, H₂ molecules, O₂ molecules, N₂ molecules and Cl₂ molecules.", "Our list of phases has no other structure of this formula, so none was compared.", "In a crystal of molecules, the gap in r²SCAN+rVV10 was typically 35 to 45% narrower than by G₀W₀ in our tests."], "structure": {"cell": {"a": 7.216, "b": 10.661, "c": 10.425, "alpha": 74.58, "beta": 92.82, "gamma": 83.12}, "sites": [["C", "2i", 0.0252, 0.1196, 0.3376], ["C", "2i", 0.1133, -0.0077, 0.3524], ["C", "2i", 0.132, 0.221, 0.3283], ["C", "2i", 0.1618, 0.331, 0.9764], ["C", "2i", 0.1848, 0.4146, 0.8539], ["C", "2i", 0.1815, 0.1955, 0.9922], ["C", "2i", 0.223, 0.6341, 0.35], ["C", "2i", 0.2222, 0.3656, 0.7439], ["C", "2i", 0.236, 0.7099, 0.2212], ["C", "2i", 0.2201, 0.144, 0.8862], ["C", "2i", 0.2415, 0.4548, 0.6169], ["C", "2i", 0.2374, 0.2282, 0.7609], ["C", "2i", 0.2826, 0.4984, 0.3869], ["C", "2i", 0.3077, 0.9665, 0.3571], ["C", "2i", 0.3079, 0.6504, 0.1273], ["C", "2i", 0.3276, 0.1954, 0.3343], ["C", "2i", 0.3587, 0.4414, 0.291], ["C", "2i", 0.3714, 0.5169, 0.1617], ["C", "2i", 0.4147, 0.0675, 0.3479], ["C", "2i", 0.4461, 0.2998, 0.3274], ["H", "2i", 0.0277, 0.9139, 0.3611], ["H", "2i", 0.0644, 0.3202, 0.3174], ["H", "2i", 0.1258, 0.8604, 0.6649], ["H", "2i", 0.1294, 0.3697, 0.06], ["H", "2i", 0.162, 0.6808, 0.4216], ["H", "2i", 0.1749, 0.5199, 0.8403], ["H", "2i", 0.1656, 0.1298, 0.0889], ["H", "2i", 0.1868, 0.8142, 0.1921], ["H", "2i", 0.236, 0.5585, 0.6139], ["H", "2i", 0.235, 0.039, 0.8977], ["H", "2i", 0.2732, 0.2547, 0.5779], ["H", "2i", 0.3769, 0.8678, 0.3688], ["H", "2i", 0.4304, 0.4709, 0.0893], ["H", "2i", 0.4342, 0.9518, 0.6483], ["O", "2i", 0.2651, 0.1777, 0.6576], ["O", "2i", 0.3828, 0.7241, 0.6546], ["N", "2i", 0.2693, 0.4131, 0.5125], ["Cl", "2i", 0.317, 0.7432, 0.9643]], "relaxed_in": "r²SCAN+rVV10", "before_relaxation": {"source": "a measured one from the Crystallography Open Database", "space_group": "P-1", "cell": {"a": 7.39, "b": 10.793, "c": 10.9, "alpha": 73.12, "beta": 87.92, "gamma": 82.95}, "sites": [["C", "2i", 0.022, 0.1358, 0.3283], ["C", "2i", 0.1019, 0.0093, 0.3461], ["C", "2i", 0.1298, 0.2334, 0.32], ["C", "2i", 0.1761, 0.3379, 0.9593], ["C", "2i", 0.1939, 0.4193, 0.8379], ["C", "2i", 0.1979, 0.2051, 0.9788], ["C", "2i", 0.2189, 0.6373, 0.3461], ["C", "2i", 0.2299, 0.3694, 0.7331], ["C", "2i", 0.2302, 0.7119, 0.2206], ["C", "2i", 0.2341, 0.1528, 0.8787], ["C", "2i", 0.245, 0.458, 0.6063], ["C", "2i", 0.2475, 0.2341, 0.7548], ["C", "2i", 0.2809, 0.5046, 0.3821], ["C", "2i", 0.2881, 0.9808, 0.3552], ["C", "2i", 0.3023, 0.6545, 0.1295], ["C", "2i", 0.318, 0.2054, 0.33], ["C", "2i", 0.3554, 0.4487, 0.2885], ["C", "2i", 0.3654, 0.5236, 0.1624], ["C", "2i", 0.3961, 0.0778, 0.3473], ["C", "2i", 0.4369, 0.3077, 0.3236], ["H", "2i", 0.0294, 0.9432, 0.352], ["H", "2i", 0.076, 0.3187, 0.3075], ["H", "2i", 0.1041, 0.845, 0.678], ["H", "2i", 0.1495, 0.3722, 0.0279], ["H", "2i", 0.1692, 0.6759, 0.4076], ["H", "2i", 0.1819, 0.5089, 0.8249], ["H", "2i", 0.1878, 0.1498, 0.0613], ["H", "2i", 0.1894, 0.8006, 0.1976], ["H", "2i", 0.2363, 0.547, 0.5967], ["H", "2i", 0.2496, 0.0628, 0.8938], ["H", "2i", 0.279, 0.246, 0.5879], ["H", "2i", 0.3412, 0.8955, 0.3667], ["H", "2i", 0.4144, 0.4858, 0.1001], ["H", "2i", 0.4779, 0.9421, 0.6465], ["O", "2i", 0.2754, 0.1793, 0.6578], ["O", "2i", 0.4003, 0.718, 0.6572], ["N", "2i", 0.27, 0.418, 0.507], ["Cl", "2i", 0.312, 0.7466, 0.97]]}}, "values": {"formation_energy_eV_per_atom": -0.081, "energy_above_hull_meV_per_atom": 250, "cohesive_energy_eV_per_atom": 5.31, "band_gap_eV": 2.34, "gap_is_direct": true, "least_direct_gap_eV": 2.34, "density_g_per_cm3": 1.46, "volume_Å3_per_atom": 10.06, "magnetic_order": "none", "covalent_groups_of_non_metals_per_formula_unit": {"C20H14ClNO2": 1}, "dimensions_of_bonding": 0, "is_polar": false, "nearest_neighbours_Å": {"H–O": 1.01, "C–H": 1.08, "C–O": 1.22, "C–N": 1.3, "C–C": 1.38, "C–Cl": 1.73}, "neighbours": {"C1, C2, C3, C4, C5, C6, C7, C9, C10, C14, C18 and C19": "1 H at 1.08 to 1.09 Å and 2 C at 1.38 to 1.41 Å (C–C–C 119 to 121°)", "C8, C16 and C17": "3 C at 1.39 to 1.50 Å", "C11": "1 H at 1.09 Å, 1 N at 1.30 Å and 1 C at 1.43 Å (N–C–C 121°)", "C12 and C20": "1 O at 1.22 to 1.34 Å and 2 C at 1.40 to 1.50 Å", "C13": "1 N at 1.40 Å and 2 C at 1.40 Å", "C15": "2 C at 1.39 Å (121° apart) and 1 Cl at 1.73 Å", "H1, H2, H3, H4, H5, H6, H7, H8, H9, H10, H12, H13 and H14": "1 C at 1.08 to 1.09 Å", "H11": "1 O at 1.01 Å, facing 1 N at 1.64 Å (O–H···N 150°)", "O1": "1 H at 1.01 Å and 1 C at 1.34 Å", "O2": "1 C at 1.22 Å", "N": "2 C at 1.30 and 1.40 Å (122° apart)", "Cl": "1 C at 1.73 Å"}, "lowest_mixture_of_other_formulas": [{"formula": "C", "share_of_atoms": 0.487}, {"formula": "CH4", "space_group": "I-43m", "share_of_atoms": 0.197, "formation_energy_eV_per_atom": -0.258, "structure_is_from": "the Materials Project"}, {"formula": "H2O", "space_group": "R-3", "share_of_atoms": 0.158, "formation_energy_eV_per_atom": -1.067, "structure_is_from": "the Materials Project"}, {"formula": "NH4Cl", "space_group": "P-43m", "share_of_atoms": 0.158, "formation_energy_eV_per_atom": -0.706, "structure_is_from": "the Materials Project"}], "energy_above_that_mixture_meV_per_atom": 250}, "measured": ["Measured at an unlisted temperature: a = 7.390 Å, b = 10.793 Å, c = 10.900 Å, α = 73.12°, β = 87.92° and γ = 82.95° (Aslam et al., Acta Crystallographica E, 2011; COD 2232939). The relaxed volume is 7.4% smaller. In the measured cell, the relaxed fractional coordinates put every atom but H within 0.21 Å of its measured place, and every H within 0.37 Å. A measured place of H is often rough, above all where it was found with X-rays, which hardly see H and put it too near the atom that it is bonded to."], "notes_on_the_results": {"notes": ["DFT reaches this structure both by itself and after a learned potential has taken the relaxation's first steps. No distortion of lower symmetry was looked for, except any that an order of spins or orbitals brings, so the crystal may be unstable against one.", "Its volume ends 7% smaller than in the measured structure from which it began. The calculation leaves out thermal and zero-point expansion.", "The strongest bonds, judged by their lengths, form separate C₂₀H₁₄O₂NCl groups, and the shortest contact between those is H–H at 2.14 Å. Between atoms other than H it is C–O at 3.22 Å.", "No moments survive from a start with parallel spins.", "The band gap is direct, at the zone-boundary point k = (0.5, 0.5, 0). Here k is in the reciprocal axes of the conventional cell."]}, "run_times": {"relaxation_and_ground_state": ["The learned potential PET-MAD, first guess at the structure, which DFT may not use (76 atoms): 61 s on 4 vCPUs (AMD EPYC).", "r²SCAN+rVV10 single point, 2 runs (76 atoms, 12 k-points, spin-polarised): 12 to 16 s each on 16 vCPUs (AMD EPYC).", "r²SCAN+rVV10 relaxation, 5 runs (76 atoms): from 13 s (18 k-points, 2 steps) to 66 s (12 k-points, 23 steps) on 16 vCPUs (AMD EPYC), summing to 2.8 min.", "r²SCAN+rVV10 single point with band energies, 2 runs (76 atoms, 18 k-points): 21 s (bands at 69 k-points) and 48 s (bands at 7 k-points) on 16 vCPUs.", "Together these used 75 vCPU-minutes."]}}